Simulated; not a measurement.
{"material": "amorphous In₈₅Si₁₅ oxide", "nominal_atomic_percent": {"In": 33.01, "O": 61.17, "Si": 5.83}, "how_its_cells_were_made": "The learned potential PET-MAD-S 1.6 cooled 6 melts of about 103 atoms (starting temperature 3100 to 3600 K) at 68 to 79 K/ps, with its pressure corrected to DFT's, to 45% of their starting temperature, and then to 300 K in a few ps. VASP, in r²SCAN+rVV10 without spin, then relaxed each glass's atoms and volume at 0 K. Springs kept the hot anions from pairing. So fast a quench leaves more disorder than a real glass has, and the composition may really crystallise or unmix.", "cell": "Number 3 of 6. One cell's values scatter about the glass's.", "atoms_in_the_cell": {"In": 34, "O": 63, "Si": 6}, "structure": {"method": "A learned potential's quench, last relaxed in r²SCAN+rVV10 by our DFT code.", "cubic_cell_side_angstrom": 11.106, "positions_angstrom": {"In": [[1.35, 9.68, 10.81], [7.82, 2.46, 3.74], [5.47, 6.82, 3.41], [0.76, 0.06, 7.99], [7.15, 6.22, 9.07], [10.61, 1.63, 0.19], [3.85, 10.58, 7.66], [6.56, 10.43, 4.05], [9.79, 5.72, 7.43], [9.05, 10.05, 10.01], [10.23, 7.1, 0.23], [0.65, 9.99, 4.91], [3.86, 0.96, 10.71], [3.09, 1.09, 4.86], [3.67, 8.84, 4.93], [2.11, 2.86, 8.08], [8.29, 2.55, 9.13], [3.9, 5.75, 6.78], [4.3, 9.8, 1.8], [10.21, 5.06, 2.86], [7.39, 7.85, 1.14], [5.28, 3.63, 8.98], [8.87, 0.0, 6.43], [11.01, 1.79, 3.2], [1.16, 7.6, 8.73], [2.22, 3.97, 0.87], [7.27, 4.99, 6.08], [3.91, 6.8, 10.25], [5.6, 4.33, 0.86], [7.02, 1.38, 0.95], [8.82, 7.7, 4.18], [6.95, 8.71, 7.08], [10.44, 2.79, 6.22], [2.06, 6.97, 1.81]], "O": [[6.96, 0.63, 5.74], [1.87, 5.45, 5.52], [2.55, 10.38, 5.97], [3.49, 5.6, 0.84], [10.7, 10.12, 6.63], [2.01, 7.62, 10.8], [9.06, 6.79, 2.28], [5.82, 5.36, 7.47], [0.62, 8.82, 1.61], [4.42, 10.64, 3.83], [7.94, 9.29, 5.27], [0.03, 0.12, 9.97], [2.18, 5.01, 2.96], [3.73, 3.88, 7.66], [6.67, 2.95, 10.47], [9.26, 4.48, 5.75], [8.28, 6.88, 10.64], [0.15, 4.04, 7.84], [10.14, 9.38, 3.63], [8.12, 10.09, 8.13], [10.69, 8.59, 9.88], [9.53, 1.59, 7.72], [5.04, 10.58, 9.37], [2.72, 10.75, 0.73], [3.02, 6.74, 8.34], [7.22, 6.36, 4.52], [9.56, 1.45, 4.83], [4.52, 1.3, 6.39], [7.12, 9.53, 10.81], [1.54, 3.87, 9.94], [6.48, 3.1, 5.33], [1.61, 8.07, 4.88], [10.67, 6.48, 4.45], [3.09, 3.16, 4.68], [0.26, 7.02, 6.9], [9.43, 3.18, 2.57], [5.93, 8.08, 8.9], [4.78, 8.54, 0.04], [2.02, 9.57, 8.65], [5.09, 9.36, 6.43], [3.99, 3.03, 11.03], [9.24, 9.17, 1.03], [6.46, 2.24, 7.86], [6.45, 3.03, 2.2], [1.15, 1.69, 6.67], [2.8, 1.05, 8.87], [8.12, 6.97, 7.24], [10.84, 5.91, 9.47], [0.92, 2.5, 1.43], [1.39, 0.49, 3.84], [5.49, 5.41, 10.1], [8.28, 4.54, 8.37], [6.32, 8.74, 2.77], [10.55, 0.19, 1.81], [0.35, 5.75, 1.26], [10.07, 3.38, 10.23], [6.15, 6.17, 1.64], [5.3, 0.3, 0.93], [7.62, 0.59, 2.83], [0.44, 3.6, 4.35], [8.64, 1.0, 10.72], [4.35, 6.84, 5.12], [3.56, 8.08, 2.8]], "Si": [[0.05, 4.31, 9.48], [1.96, 4.23, 4.34], [5.74, 9.27, 10.02], [0.84, 6.76, 5.41], [6.05, 1.85, 6.34], [10.4, 9.7, 2.05]]}}, "density": {"method": "The volume that VASP's r²SCAN+rVV10 gave after the learned potential's quench.", "known_error": "It was 4% from the measured density (root mean square) in 45 oxide glasses and dense films.", "g_per_cm3": 6.16}, "thermal_conductivity": {"method": "Calculated by the harmonic theory of Allen and Feldman, in r²SCAN+rVV10 without spin, by our plane-wave PAW DFT code. That relaxed the cell's atoms again at its volume, to 0.003 eV/Å, and found its force constants by perturbation theory, at 500 eV and Γ. They were interpolated to 4×4×4 wavevectors, with the long-ranged forces of the Born charges. A mode's diffusivity sums its couplings to the others by the heat flux, and we gave that sum's delta function a Gaussian's standard deviation of 1 meV, which is four spacings of the lower half of the modes. The modes have Bose–Einstein statistics, and the structure is frozen at every temperature. Anharmonicity, the long free paths of sound waves, any electrons' heat and a film's interfaces are left out.", "known_error": "It usually reads low, and it failed its check on films. For about 55 bulk oxide glasses at room temperature, it gave a median 0.8 of the measured value, and 0.65 to 1.1 for eight in ten. About a quarter of those were measured as diffusivities, which we multiplied by our own heat capacities. For 19 oxide and nitride films the median was 0.8 too, but that range was 0.5 to 1.6, and it predicted the changes between one laboratory's films no better than assuming none. In–Zn and In–Ga–Zn oxides read 0.45 to 0.75, and no oxide of Hf or Zr could be checked. Other temperatures are nearly unchecked, and the cold values can be much lower still, as Si₃N₄'s was at 100 K.", "at_300_k_w_per_m_k": 0.664, "along_x_y_and_z_at_300_k_w_per_m_k": [0.675, 0.675, 0.641], "by_temperature_w_per_m_k": {"100 K": 0.386, "150 K": 0.499, "200 K": 0.575, "250 K": 0.628, "300 K": 0.664, "400 K": 0.708, "500 K": 0.732, "600 K": 0.746}}, "dielectric_response": {"method": "Perturbation theory in r²SCAN+rVV10 by our DFT code, on a shifted 2×2×2 mesh, with the ions' part from the harmonic modes at Γ. One soft mode can dominate that part in a cell.", "known_error": "These weren't themselves checked against measurements. In 356 oxide cells both constants were a median 2% above those of a method in VASP, whose static constant erred by about 25% against measured oxides. That one was 1.6 to 1.8 times too high for five of nine films with much La or Zr, and only 0.4 to 0.6 of the four highest measured constants, those of Nb₂O₅, SrTa₂O₆, LaLuO₃ and a bismuth borate.", "electronic_dielectric_constant": 4.01, "static_dielectric_constant": 12.8, "mean_born_charges_e": {"In": 3.24, "O": -2.06, "Si": 3.25}}, "run_times": ["r²SCAN+rVV10 relaxation, perturbation theory with a field and Allen–Feldman sums in our DFT code (103 atoms): 618 s on 16 vCPUs (AMD EPYC)."]}